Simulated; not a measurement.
{"material": "amorphous Nd₀.₆Sc₀.₄O₁.₅ on GaN", "family": "amorphous insulators on GaN and silicon carbide", "design": {"channel": "GaN", "host": "Nd", "guest": "Sc", "share": 0.4, "nitrogen": 0}, "what": "one periodic stack of amorphous Nd₀.₆Sc₀.₄O₁.₅ and GaN(0001), with two interfaces", "formula": "Ga120Nd24Sc16H18N120O69", "method": "Quenched from the melt with the learned potential PET-MAD, and partly relaxed in r²SCAN (our DFT code) with the channel's inner planes held. The barriers use this stack's line-up, HSE06 edges for the channel, and dielectric-dependent PBE0 edges for the vibrating glass. The channel is two mirrored halves, whose backs are capped with hydrogen and face each other across a gap.", "check_against_measurements": {"summary": "Barriers for holes were compared with 18 photoemission values from three groups, mostly of simple oxides on GaN. A change of insulator within one group's values was 0.63 eV off, against 1.03 eV for predicting no change, but among the metal oxides alone it was hardly better than predicting no change. Barriers for electrons failed the same check (1.6 eV off, no better than no change), and oxynitrides, the interface's own dipole and the other properties are unchecked.", "properties": {"barrier for holes": {"bar": "missed, with an error in a change of 0.63 eV, where 0.5 was allowed and predicting no change gives 1.03", "least_change_taken_as_resolved": "0.65 eV"}}, "failed": {"barrier for electrons": "an error in a change of 1.63 eV, against a bar of 0.50 and 1.60 for predicting no change"}}, "known_limit": "Against 12 measured cases on GaN and SiC, ten of this method's conduction edges were within about 0.8 eV, as often high as low. MgO's was about 3 eV too low, and that of an oxide of Al and Ti 1.5 eV too high. So a change in the barrier for electrons between insulators was no better than predicting none. Where our DFT code holds a lanthanide's 4f shell in the core, it uses pslibrary's PAW files with an added f projector. That projector was set by agreement with VASP, so a repeat in VASP isn't wholly independent.", "caveats": ["The learned potential treated Nd as La. DFT has Nd with its 4f shell in the core, so the edges leave out any 4f levels.", "By our own rule, a cell is partly crystallised if its cations' strongest Bragg peak is over half a perfect crystal's. Glassy ones have 0.15 to 0.4 of it, and some lie between.", "The hybrid's gaps of these glasses can miss those of real films by about 2 eV either way. Silica's is 9.9 eV against a measured 8.9 (Afanas'ev and Stesmans, 2000), and MgO's barriers on GaN are 2.3 eV for holes and 0.1 for electrons, against a measured 1.2 and 2.8 (Supardan and colleagues, 2019)."], "quench_ps": 13.8, "partly_crystallised": false, "strongest_bragg_peak_of_the_cations": 0.238, "barriers_ev": {"electrons": 1.432, "holes": 0.722}, "r2scan_gap_at_one_k_point_ev": 2.102, "largest_force_left_ev_angstrom": 0.125, "structure_from_learned_potential": {"lattice_angstrom": [[9.567, 5.524, 0.0], [-9.567, 5.524, 0.0], [0.0, 0.0, 47.102]], "sites_fractional": [["Ga", 0.0096, 0.5009, 0.5957], ["Ga", 0.17, 0.8364, 0.5954], ["Ga", 0.0031, 0.0033, 0.5936], ["Ga", 0.1682, 0.333, 0.5859], ["Ga", 0.3373, 0.6751, 0.597], ["Ga", 0.339, 0.1734, 0.5978], ["Ga", 0.5081, 0.5081, 0.5974], ["Ga", 0.6754, 0.8423, 0.5984], ["Ga", 0.5021, 0.004, 0.5962], ["Ga", 0.6736, 0.3377, 0.5969], ["Ga", 0.8378, 0.6725, 0.5969], ["Ga", 0.8336, 0.1677, 0.5937], ["N", 0.1718, 0.6704, 0.5817], ["N", 0.3366, 0.0063, 0.5827], ["N", 0.174, 0.1692, 0.5807], ["N", 0.3364, 0.5047, 0.5835], ["N", 0.506, 0.8377, 0.5834], ["N", 0.506, 0.3396, 0.5835], ["N", 0.6713, 0.6735, 0.583], ["N", 0.8363, 0.0029, 0.581], ["N", 0.6669, 0.1698, 0.5817], ["N", 0.8407, 0.5041, 0.5835], ["N", 0.0034, 0.836, 0.5818], ["N", 0.0011, 0.3331, 0.5803], ["Ga", 0.1675, 0.6674, 0.5406], ["Ga", 0.3339, 0.0009, 0.541], ["Ga", 0.1679, 0.1644, 0.5391], ["Ga", 0.3369, 0.5037, 0.54], ["Ga", 0.5018, 0.8345, 0.5413], ["Ga", 0.5009, 0.334, 0.5415], ["Ga", 0.668, 0.6684, 0.5413], ["Ga", 0.8327, 0.9993, 0.5401], ["Ga", 0.6657, 0.167, 0.5404], ["Ga", 0.8339, 0.5006, 0.5413], ["Ga", 0.0001, 0.8326, 0.5405], ["Ga", 0.9977, 0.3334, 0.5388], ["N", 0.0, 0.5, 0.527], ["N", 0.1667, 0.8333, 0.527], ["N", 0.0, 0.0, 0.527], ["N", 0.1667, 0.3333, 0.527], ["N", 0.3333, 0.6667, 0.527], ["N", 0.3333, 0.1667, 0.527], ["N", 0.5, 0.5, 0.527], ["N", 0.6667, 0.8333, 0.527], ["N", 0.5, 0.0, 0.527], ["N", 0.6667, 0.3333, 0.527], ["N", 0.8333, 0.6667, 0.527], ["N", 0.8333, 0.1667, 0.527], ["Ga", 0.0, 0.5, 0.4854], ["Ga", 0.1667, 0.8333, 0.4854], ["Ga", 0.0, 0.0, 0.4854], ["Ga", 0.1667, 0.3333, 0.4854], ["Ga", 0.3333, 0.6667, 0.4854], ["Ga", 0.3333, 0.1667, 0.4854], ["Ga", 0.5, 0.5, 0.4854], ["Ga", 0.6667, 0.8333, 0.4854], ["Ga", 0.5, 0.0, 0.4854], ["Ga", 0.6667, 0.3333, 0.4854], ["Ga", 0.8333, 0.6667, 0.4854], ["Ga", 0.8333, 0.1667, 0.4854], ["N", 0.1667, 0.6667, 0.4718], ["N", 0.3333, 1.0, 0.4718], ["N", 0.1667, 0.1667, 0.4718], ["N", 0.3333, 0.5, 0.4718], ["N", 0.5, 0.8333, 0.4718], ["N", 0.5, 0.3333, 0.4718], ["N", 0.6667, 0.6667, 0.4718], ["N", 0.8333, 1.0, 0.4718], ["N", 0.6667, 0.1667, 0.4718], ["N", 0.8333, 0.5, 0.4718], ["N", 0.0, 0.8333, 0.4718], ["N", 1.0, 0.3333, 0.4718], ["Ga", 0.1667, 0.6667, 0.4303], ["Ga", 0.3333, 1.0, 0.4303], ["Ga", 0.1667, 0.1667, 0.4303], ["Ga", 0.3333, 0.5, 0.4303], ["Ga", 0.5, 0.8333, 0.4303], ["Ga", 0.5, 0.3333, 0.4303], ["Ga", 0.6667, 0.6667, 0.4303], ["Ga", 0.8333, 1.0, 0.4303], ["Ga", 0.6667, 0.1667, 0.4303], ["Ga", 0.8333, 0.5, 0.4303], ["Ga", 0.0, 0.8333, 0.4303], ["Ga", 1.0, 0.3333, 0.4303], ["N", 0.0, 0.5, 0.4167], ["N", 0.1667, 0.8333, 0.4167], ["N", 0.0, 0.0, 0.4167], ["N", 0.1667, 0.3333, 0.4167], ["N", 0.3333, 0.6667, 0.4167], ["N", 0.3333, 0.1667, 0.4167], ["N", 0.5, 0.5, 0.4167], ["N", 0.6667, 0.8333, 0.4167], ["N", 0.5, 0.0, 0.4167], ["N", 0.6667, 0.3333, 0.4167], ["N", 0.8333, 0.6667, 0.4167], ["N", 0.8333, 0.1667, 0.4167], ["Ga", 0.0, 0.5, 0.3751], ["Ga", 0.1667, 0.8333, 0.3751], ["Ga", 0.0, 0.0, 0.3751], ["Ga", 0.1667, 0.3333, 0.3751], ["Ga", 0.3333, 0.6667, 0.3751], ["Ga", 0.3333, 0.1667, 0.3751], ["Ga", 0.5, 0.5, 0.3751], ["Ga", 0.6667, 0.8333, 0.3751], ["Ga", 0.5, 0.0, 0.3751], ["Ga", 0.6667, 0.3333, 0.3751], ["Ga", 0.8333, 0.6667, 0.3751], ["Ga", 0.8333, 0.1667, 0.3751], ["N", 0.1667, 0.6667, 0.3615], ["N", 0.3333, 1.0, 0.3615], ["N", 0.1667, 0.1667, 0.3615], ["N", 0.3333, 0.5, 0.3615], ["N", 0.5, 0.8333, 0.3615], ["N", 0.5, 0.3333, 0.3615], ["N", 0.6667, 0.6667, 0.3615], ["N", 0.8333, 1.0, 0.3615], ["N", 0.6667, 0.1667, 0.3615], ["N", 0.8333, 0.5, 0.3615], ["N", 0.0, 0.8333, 0.3615], ["N", 1.0, 0.3333, 0.3615], ["H", 0.3333, 1.0, 0.3399], ["H", 0.1667, 0.1667, 0.3399], ["H", 0.3333, 0.5, 0.3399], ["H", 0.5, 0.8333, 0.3399], ["H", 0.6667, 0.6667, 0.3399], ["H", 0.6667, 0.1667, 0.3399], ["H", 0.8333, 0.5, 0.3399], ["H", 0.0, 0.8333, 0.3399], ["H", 1.0, 0.3333, 0.3399], ["Ga", 0.0107, 0.4971, 0.9986], ["Ga", 0.1679, 0.8266, 0.9988], ["Ga", 0.0045, 0.995, 0.0009], ["Ga", 0.1686, 0.3283, 0.0082], ["Ga", 0.3381, 0.6661, 0.9992], ["Ga", 0.3394, 0.1629, 0.0009], ["Ga", 0.5002, 0.4909, 0.0001], ["Ga", 0.6687, 0.8279, 0.0013], ["Ga", 0.5043, 0.9962, 0.0008], ["Ga", 0.6733, 0.3317, 0.0002], ["Ga", 0.8372, 0.6659, 0.9989], ["Ga", 0.8371, 0.1608, 0.0004], ["N", 0.1719, 0.663, 0.0134], ["N", 0.3352, 0.9941, 0.0135], ["N", 0.171, 0.1626, 0.0145], ["N", 0.3357, 0.4973, 0.0134], ["N", 0.5029, 0.8281, 0.0144], ["N", 0.5053, 0.3293, 0.0143], ["N", 0.6666, 0.6594, 0.0135], ["N", 0.8365, 0.9947, 0.0141], ["N", 0.6724, 0.165, 0.014], ["N", 0.8425, 0.4996, 0.0122], ["N", 0.0024, 0.8289, 0.0139], ["N", 0.0015, 0.3286, 0.0143], ["Ga", 0.1673, 0.6666, 0.0547], ["Ga", 0.3333, 0.9984, 0.0549], ["Ga", 0.1671, 0.1641, 0.0564], ["Ga", 0.3358, 0.5023, 0.0558], ["Ga", 0.5004, 0.8328, 0.0554], ["Ga", 0.5011, 0.3329, 0.0554], ["Ga", 0.6673, 0.6659, 0.055], ["Ga", 0.8335, 0.9993, 0.0554], ["Ga", 0.6671, 0.1666, 0.0552], ["Ga", 0.8347, 0.5004, 0.0543], ["Ga", 0.0002, 0.8319, 0.055], ["Ga", 0.9981, 0.3332, 0.0561], ["N", 0.0, 0.5, 0.0687], ["N", 0.1667, 0.8333, 0.0687], ["N", 0.0, 0.0, 0.0687], ["N", 0.1667, 0.3333, 0.0687], ["N", 0.3333, 0.6667, 0.0687], ["N", 0.3333, 0.1667, 0.0687], ["N", 0.5, 0.5, 0.0687], ["N", 0.6667, 0.8333, 0.0687], ["N", 0.5, 0.0, 0.0687], ["N", 0.6667, 0.3333, 0.0687], ["N", 0.8333, 0.6667, 0.0687], ["N", 0.8333, 0.1667, 0.0687], ["Ga", 0.0, 0.5, 0.1103], ["Ga", 0.1667, 0.8333, 0.1103], ["Ga", 0.0, 0.0, 0.1103], ["Ga", 0.1667, 0.3333, 0.1103], ["Ga", 0.3333, 0.6667, 0.1103], ["Ga", 0.3333, 0.1667, 0.1103], ["Ga", 0.5, 0.5, 0.1103], ["Ga", 0.6667, 0.8333, 0.1103], ["Ga", 0.5, 0.0, 0.1103], ["Ga", 0.6667, 0.3333, 0.1103], ["Ga", 0.8333, 0.6667, 0.1103], ["Ga", 0.8333, 0.1667, 0.1103], ["N", 0.1667, 0.6667, 0.1239], ["N", 0.3333, 1.0, 0.1239], ["N", 0.1667, 0.1667, 0.1239], ["N", 0.3333, 0.5, 0.1239], ["N", 0.5, 0.8333, 0.1239], ["N", 0.5, 0.3333, 0.1239], ["N", 0.6667, 0.6667, 0.1239], ["N", 0.8333, 1.0, 0.1239], ["N", 0.6667, 0.1667, 0.1239], ["N", 0.8333, 0.5, 0.1239], ["N", 0.0, 0.8333, 0.1239], ["N", 1.0, 0.3333, 0.1239], ["Ga", 0.1667, 0.6667, 0.1654], ["Ga", 0.3333, 1.0, 0.1654], ["Ga", 0.1667, 0.1667, 0.1654], ["Ga", 0.3333, 0.5, 0.1654], ["Ga", 0.5, 0.8333, 0.1654], ["Ga", 0.5, 0.3333, 0.1654], ["Ga", 0.6667, 0.6667, 0.1654], ["Ga", 0.8333, 1.0, 0.1654], ["Ga", 0.6667, 0.1667, 0.1654], ["Ga", 0.8333, 0.5, 0.1654], ["Ga", 0.0, 0.8333, 0.1654], ["Ga", 1.0, 0.3333, 0.1654], ["N", 0.0, 0.5, 0.179], ["N", 0.1667, 0.8333, 0.179], ["N", 0.0, 0.0, 0.179], ["N", 0.1667, 0.3333, 0.179], ["N", 0.3333, 0.6667, 0.179], ["N", 0.3333, 0.1667, 0.179], ["N", 0.5, 0.5, 0.179], ["N", 0.6667, 0.8333, 0.179], ["N", 0.5, 0.0, 0.179], ["N", 0.6667, 0.3333, 0.179], ["N", 0.8333, 0.6667, 0.179], ["N", 0.8333, 0.1667, 0.179], ["Ga", 0.0, 0.5, 0.2206], ["Ga", 0.1667, 0.8333, 0.2206], ["Ga", 0.0, 0.0, 0.2206], ["Ga", 0.1667, 0.3333, 0.2206], ["Ga", 0.3333, 0.6667, 0.2206], ["Ga", 0.3333, 0.1667, 0.2206], ["Ga", 0.5, 0.5, 0.2206], ["Ga", 0.6667, 0.8333, 0.2206], ["Ga", 0.5, 0.0, 0.2206], ["Ga", 0.6667, 0.3333, 0.2206], ["Ga", 0.8333, 0.6667, 0.2206], ["Ga", 0.8333, 0.1667, 0.2206], ["N", 0.1667, 0.6667, 0.2341], ["N", 0.3333, 1.0, 0.2341], ["N", 0.1667, 0.1667, 0.2341], ["N", 0.3333, 0.5, 0.2341], ["N", 0.5, 0.8333, 0.2341], ["N", 0.5, 0.3333, 0.2341], ["N", 0.6667, 0.6667, 0.2341], ["N", 0.8333, 1.0, 0.2341], ["N", 0.6667, 0.1667, 0.2341], ["N", 0.8333, 0.5, 0.2341], ["N", 0.0, 0.8333, 0.2341], ["N", 1.0, 0.3333, 0.2341], ["H", 0.3333, 1.0, 0.2558], ["H", 0.1667, 0.1667, 0.2558], ["H", 0.3333, 0.5, 0.2558], ["H", 0.5, 0.8333, 0.2558], ["H", 0.6667, 0.6667, 0.2558], ["H", 0.6667, 0.1667, 0.2558], ["H", 0.8333, 0.5, 0.2558], ["H", 0.0, 0.8333, 0.2558], ["H", 1.0, 0.3333, 0.2558], ["Nd", 0.2147, 0.7125, 0.7267], ["Sc", 0.3473, 0.8388, 0.658], ["O", 0.5784, 0.2131, 0.8572], ["Sc", 0.5499, 0.0463, 0.8859], ["O", 0.6932, 0.0215, 0.8595], ["Nd", 0.1521, 0.0027, 0.6646], ["O", 0.6849, 0.0018, 0.9165], ["O", 0.8216, 0.6612, 0.9598], ["O", 0.9417, 0.0803, 0.7813], ["Nd", 0.2323, 0.4558, 0.6578], ["O", 0.6812, 0.3272, 0.9608], ["O", 0.9228, 0.9833, 0.9026], ["Sc", 0.2434, 0.762, 0.8778], ["O", 0.1239, 0.883, 0.8251], ["O", 0.5009, 0.5598, 0.7765], ["O", 0.1748, 0.832, 0.6344], ["O", 0.915, 0.9218, 0.6856], ["O", 0.4819, 0.5107, 0.841], ["O", 0.5499, 0.6855, 0.9092], ["O", 0.0406, 0.4942, 0.8234], ["O", 0.8114, 0.2736, 0.9046], ["Sc", 0.9666, 0.2934, 0.7042], ["O", 0.8233, 0.1688, 0.6322], ["O", 0.3585, 0.6681, 0.9601], ["Nd", 0.7097, 0.7732, 0.7823], ["O", 0.0148, 0.003, 0.9621], ["Sc", 0.8555, 0.1133, 0.8863], ["O", 0.097, 0.9409, 0.7694], ["O", 0.5358, 0.9914, 0.9631], ["O", 0.8154, 0.2623, 0.7366], ["Nd", 0.5262, 0.7385, 0.8611], ["Sc", 0.4898, 0.2985, 0.9362], ["Nd", 0.5137, 0.3539, 0.6652], ["O", 0.9947, 0.5526, 0.7549], ["Nd", 0.9387, 0.8102, 0.8644], ["O", 0.3385, 0.1654, 0.9623], ["Sc", 0.2768, 0.9504, 0.7824], ["O", 0.498, 0.0058, 0.6363], ["O", 0.8413, 0.6786, 0.6361], ["Nd", 0.2066, 0.3959, 0.8399], ["O", 0.7758, 0.2572, 0.8083], ["Nd", 0.9785, 0.6093, 0.6614], ["O", 0.0891, 0.497, 0.6938], ["Nd", 0.5393, 0.3979, 0.7955], ["O", 0.0887, 0.6054, 0.9032], ["O", 0.3781, 0.2763, 0.8994], ["Nd", 0.5735, 0.419, 0.8731], ["O", 0.152, 0.8138, 0.9605], ["Nd", 0.7023, 0.7131, 0.6682], ["O", 0.7789, 0.1162, 0.6866], ["Nd", 0.6173, 0.9905, 0.7216], ["O", 0.8515, 0.1531, 0.9615], ["Nd", 0.8588, 0.3697, 0.8541], ["O", 0.0608, 0.2333, 0.6751], ["O", 0.7421, 0.888, 0.7401], ["O", 0.2218, 0.4392, 0.7911], ["O", 0.4385, 0.8368, 0.6945], ["Nd", 0.8873, 0.5238, 0.9325], ["Nd", 0.0026, 0.649, 0.7989], ["Sc", 0.0385, 0.01, 0.8059], ["Nd", 0.9712, 0.3105, 0.7775], ["O", 0.4025, 0.4651, 0.691], ["O", 0.3522, 0.6337, 0.7436], ["Nd", 0.1849, 0.9854, 0.9332], ["Sc", 0.8499, 0.9868, 0.9425], ["O", 0.4064, 0.9229, 0.8542], ["Sc", 0.3597, 0.6443, 0.785], ["O", 0.5084, 0.5215, 0.6363], ["O", 0.2962, 0.6075, 0.8687], ["O", 0.0056, 0.2766, 0.8663], ["Sc", 0.8895, 0.0611, 0.6564], ["O", 0.1605, 0.8949, 0.8849], ["O", 0.04, 0.4827, 0.96], ["O", 0.5362, 0.8002, 0.8073], ["O", 0.3952, 0.8353, 0.9058], ["O", 0.763, 0.54, 0.692], ["O", 0.2487, 0.7574, 0.7843], ["O", 0.7117, 0.8708, 0.6373], ["Sc", 0.6897, 0.1657, 0.9405], ["O", 0.7586, 0.5616, 0.7825], ["Sc", 0.6666, 0.1587, 0.6555], ["O", 0.4014, 0.9858, 0.7474], ["Nd", 0.7692, 0.446, 0.735], ["O", 0.333, 0.1897, 0.6371], ["O", 0.2417, 0.1261, 0.7115], ["Nd", 0.2159, 0.5316, 0.9252], ["O", 0.8578, 0.8558, 0.8241], ["O", 0.6784, 0.8205, 0.9611], ["O", 0.4136, 0.1167, 0.805], ["O", 0.6773, 0.328, 0.6367], ["Nd", 0.588, 0.0487, 0.8166], ["Nd", 0.9987, 0.0253, 0.7328], ["O", 0.0447, 0.4864, 0.6333], ["Sc", 0.5167, 0.8357, 0.9376], ["O", 0.5526, 0.1804, 0.6931], ["Nd", 0.3326, 0.4164, 0.7359], ["O", 0.828, 0.5731, 0.8596], ["O", 0.6624, 0.4875, 0.917], ["O", 0.4881, 0.4695, 0.9611], ["O", 0.5162, 0.1435, 0.9177], ["O", 0.3402, 0.6813, 0.6366], ["O", 0.5058, 0.3242, 0.7476], ["Nd", 0.306, 0.0816, 0.8519], ["O", 0.1733, 0.1653, 0.8314], ["Sc", 0.4172, 0.1451, 0.7247], ["Sc", 0.6379, 0.6279, 0.9405], ["O", 0.079, 0.2716, 0.7355], ["O", 0.0206, 0.034, 0.6315], ["O", 0.1687, 0.8038, 0.6871]]}, "structure_after_r2scan": {"lattice_angstrom": [[9.567, 5.524, 0.0], [-9.567, 5.524, 0.0], [0.0, 0.0, 47.102]], "sites_fractional": [["Ga", 0.0037, 0.5036, 0.5968], ["Ga", 0.1652, 0.8382, 0.5957], ["Ga", 0.9975, 0.0055, 0.5946], ["Ga", 0.1653, 0.3335, 0.5873], ["Ga", 0.3325, 0.6751, 0.5978], ["Ga", 0.3334, 0.1721, 0.5985], ["Ga", 0.5057, 0.5096, 0.5978], ["Ga", 0.6706, 0.8438, 0.5983], ["Ga", 0.4976, 0.0042, 0.5964], ["Ga", 0.6666, 0.3383, 0.5978], ["Ga", 0.8344, 0.6748, 0.597], ["Ga", 0.8276, 0.1691, 0.5948], ["N", 0.1673, 0.6713, 0.582], ["N", 0.3328, 0.0067, 0.5827], ["N", 0.1697, 0.1693, 0.581], ["N", 0.3338, 0.5058, 0.5838], ["N", 0.5008, 0.8378, 0.5834], ["N", 0.4999, 0.3394, 0.5836], ["N", 0.6683, 0.6753, 0.5829], ["N", 0.832, 0.0057, 0.5812], ["N", 0.662, 0.1713, 0.5819], ["N", 0.8349, 0.5048, 0.5838], ["N", 0.9995, 0.839, 0.582], ["N", 0.998, 0.335, 0.5815], ["Ga", 0.1669, 0.6675, 0.541], ["Ga", 0.3335, 0.0011, 0.5413], ["Ga", 0.1676, 0.1646, 0.5397], ["Ga", 0.3364, 0.5036, 0.5406], ["Ga", 0.501, 0.8345, 0.5416], ["Ga", 0.5, 0.3338, 0.5419], ["Ga", 0.6677, 0.6687, 0.5415], ["Ga", 0.8323, 0.9999, 0.5405], ["Ga", 0.665, 0.1672, 0.5408], ["Ga", 0.833, 0.5006, 0.5418], ["Ga", 0.9997, 0.8333, 0.5408], ["Ga", 0.9974, 0.3334, 0.5397], ["N", 0.0, 0.5, 0.527], ["N", 0.1667, 0.8333, 0.527], ["N", 0.0, 0.0, 0.527], ["N", 0.1667, 0.3333, 0.527], ["N", 0.3333, 0.6667, 0.527], ["N", 0.3333, 0.1667, 0.527], ["N", 0.5, 0.5, 0.527], ["N", 0.6667, 0.8333, 0.527], ["N", 0.5, 0.0, 0.527], ["N", 0.6667, 0.3333, 0.527], ["N", 0.8333, 0.6667, 0.527], ["N", 0.8333, 0.1667, 0.527], ["Ga", 0.0, 0.5, 0.4854], ["Ga", 0.1667, 0.8333, 0.4854], ["Ga", 0.0, 0.0, 0.4854], ["Ga", 0.1667, 0.3333, 0.4854], ["Ga", 0.3333, 0.6667, 0.4854], ["Ga", 0.3333, 0.1667, 0.4854], ["Ga", 0.5, 0.5, 0.4854], ["Ga", 0.6667, 0.8333, 0.4854], ["Ga", 0.5, 0.0, 0.4854], ["Ga", 0.6667, 0.3333, 0.4854], ["Ga", 0.8333, 0.6667, 0.4854], ["Ga", 0.8333, 0.1667, 0.4854], ["N", 0.1667, 0.6667, 0.4718], ["N", 0.3333, 1.0, 0.4718], ["N", 0.1667, 0.1667, 0.4718], ["N", 0.3333, 0.5, 0.4718], ["N", 0.5, 0.8333, 0.4718], ["N", 0.5, 0.3333, 0.4718], ["N", 0.6667, 0.6667, 0.4718], ["N", 0.8333, 1.0, 0.4718], ["N", 0.6667, 0.1667, 0.4718], ["N", 0.8333, 0.5, 0.4718], ["N", 0.0, 0.8333, 0.4718], ["N", 1.0, 0.3333, 0.4718], ["Ga", 0.1667, 0.6667, 0.4303], ["Ga", 0.3333, 1.0, 0.4303], ["Ga", 0.1667, 0.1667, 0.4303], ["Ga", 0.3333, 0.5, 0.4303], ["Ga", 0.5, 0.8333, 0.4303], ["Ga", 0.5, 0.3333, 0.4303], ["Ga", 0.6667, 0.6667, 0.4303], ["Ga", 0.8333, 1.0, 0.4303], ["Ga", 0.6667, 0.1667, 0.4303], ["Ga", 0.8333, 0.5, 0.4303], ["Ga", 0.0, 0.8333, 0.4303], ["Ga", 1.0, 0.3333, 0.4303], ["N", 0.0, 0.5, 0.4167], ["N", 0.1667, 0.8333, 0.4167], ["N", 0.0, 0.0, 0.4167], ["N", 0.1667, 0.3333, 0.4167], ["N", 0.3333, 0.6667, 0.4167], ["N", 0.3333, 0.1667, 0.4167], ["N", 0.5, 0.5, 0.4167], ["N", 0.6667, 0.8333, 0.4167], ["N", 0.5, 0.0, 0.4167], ["N", 0.6667, 0.3333, 0.4167], ["N", 0.8333, 0.6667, 0.4167], ["N", 0.8333, 0.1667, 0.4167], ["Ga", 0.0, 0.5, 0.3751], ["Ga", 0.1667, 0.8333, 0.3751], ["Ga", 0.0, 0.0, 0.3751], ["Ga", 0.1667, 0.3333, 0.3751], ["Ga", 0.3333, 0.6667, 0.3751], ["Ga", 0.3333, 0.1667, 0.3751], ["Ga", 0.5, 0.5, 0.3751], ["Ga", 0.6667, 0.8333, 0.3751], ["Ga", 0.5, 0.0, 0.3751], ["Ga", 0.6667, 0.3333, 0.3751], ["Ga", 0.8333, 0.6667, 0.3751], ["Ga", 0.8333, 0.1667, 0.3751], ["N", 0.1667, 0.6667, 0.3615], ["N", 0.3333, 1.0, 0.3615], ["N", 0.1667, 0.1667, 0.3615], ["N", 0.3333, 0.5, 0.3615], ["N", 0.5, 0.8333, 0.3615], ["N", 0.5, 0.3333, 0.3615], ["N", 0.6667, 0.6667, 0.3615], ["N", 0.8333, 1.0, 0.3615], ["N", 0.6667, 0.1667, 0.3615], ["N", 0.8333, 0.5, 0.3615], ["N", 0.0, 0.8333, 0.3615], ["N", 1.0, 0.3333, 0.3615], ["H", 0.3333, 1.0, 0.3399], ["H", 0.1667, 0.1667, 0.3399], ["H", 0.3333, 0.5, 0.3399], ["H", 0.5, 0.8333, 0.3399], ["H", 0.6667, 0.6667, 0.3399], ["H", 0.6667, 0.1667, 0.3399], ["H", 0.8333, 0.5, 0.3399], ["H", 0.0, 0.8333, 0.3399], ["H", 1.0, 0.3333, 0.3399], ["Ga", 0.0044, 0.4972, 0.9982], ["Ga", 0.1666, 0.828, 0.9977], ["Ga", 0.9986, 0.9934, 0.9994], ["Ga", 0.1659, 0.3279, 0.0077], ["Ga", 0.3342, 0.6646, 0.9997], ["Ga", 0.334, 0.1624, 0.9996], ["Ga", 0.4972, 0.4908, 0.9984], ["Ga", 0.6639, 0.8254, 0.9995], ["Ga", 0.5002, 0.9957, 0.0017], ["Ga", 0.6686, 0.3302, 0.9995], ["Ga", 0.8339, 0.6645, 0.997], ["Ga", 0.833, 0.1599, 0.9995], ["N", 0.1677, 0.6627, 0.0131], ["N", 0.3322, 0.9957, 0.0134], ["N", 0.1653, 0.1605, 0.014], ["N", 0.3339, 0.4962, 0.0135], ["N", 0.5008, 0.8277, 0.0142], ["N", 0.5009, 0.3288, 0.0134], ["N", 0.6647, 0.6593, 0.0124], ["N", 0.8313, 0.9928, 0.0132], ["N", 0.6695, 0.1647, 0.0139], ["N", 0.8371, 0.4991, 0.0119], ["N", 0.9991, 0.8279, 0.0128], ["N", 0.9982, 0.3283, 0.0137], ["Ga", 0.1667, 0.6668, 0.0545], ["Ga", 0.3325, 0.9988, 0.0547], ["Ga", 0.1664, 0.1636, 0.0559], ["Ga", 0.3357, 0.5019, 0.0556], ["Ga", 0.5006, 0.8327, 0.0553], ["Ga", 0.5005, 0.3329, 0.0547], ["Ga", 0.6672, 0.6658, 0.0542], ["Ga", 0.8327, 0.9987, 0.0547], ["Ga", 0.667, 0.1669, 0.055], ["Ga", 0.834, 0.5007, 0.054], ["Ga", 0.9996, 0.8317, 0.0542], ["Ga", 0.9976, 0.3331, 0.0557], ["N", 0.0, 0.5, 0.0687], ["N", 0.1667, 0.8333, 0.0687], ["N", 0.0, 0.0, 0.0687], ["N", 0.1667, 0.3333, 0.0687], ["N", 0.3333, 0.6667, 0.0687], ["N", 0.3333, 0.1667, 0.0687], ["N", 0.5, 0.5, 0.0687], ["N", 0.6667, 0.8333, 0.0687], ["N", 0.5, 0.0, 0.0687], ["N", 0.6667, 0.3333, 0.0687], ["N", 0.8333, 0.6667, 0.0687], ["N", 0.8333, 0.1667, 0.0687], ["Ga", 0.0, 0.5, 0.1103], ["Ga", 0.1667, 0.8333, 0.1103], ["Ga", 0.0, 0.0, 0.1103], ["Ga", 0.1667, 0.3333, 0.1103], ["Ga", 0.3333, 0.6667, 0.1103], ["Ga", 0.3333, 0.1667, 0.1103], ["Ga", 0.5, 0.5, 0.1103], ["Ga", 0.6667, 0.8333, 0.1103], ["Ga", 0.5, 0.0, 0.1103], ["Ga", 0.6667, 0.3333, 0.1103], ["Ga", 0.8333, 0.6667, 0.1103], ["Ga", 0.8333, 0.1667, 0.1103], ["N", 0.1667, 0.6667, 0.1239], ["N", 0.3333, 1.0, 0.1239], ["N", 0.1667, 0.1667, 0.1239], ["N", 0.3333, 0.5, 0.1239], ["N", 0.5, 0.8333, 0.1239], ["N", 0.5, 0.3333, 0.1239], ["N", 0.6667, 0.6667, 0.1239], ["N", 0.8333, 1.0, 0.1239], ["N", 0.6667, 0.1667, 0.1239], ["N", 0.8333, 0.5, 0.1239], ["N", 0.0, 0.8333, 0.1239], ["N", 1.0, 0.3333, 0.1239], ["Ga", 0.1667, 0.6667, 0.1654], ["Ga", 0.3333, 1.0, 0.1654], ["Ga", 0.1667, 0.1667, 0.1654], ["Ga", 0.3333, 0.5, 0.1654], ["Ga", 0.5, 0.8333, 0.1654], ["Ga", 0.5, 0.3333, 0.1654], ["Ga", 0.6667, 0.6667, 0.1654], ["Ga", 0.8333, 1.0, 0.1654], ["Ga", 0.6667, 0.1667, 0.1654], ["Ga", 0.8333, 0.5, 0.1654], ["Ga", 0.0, 0.8333, 0.1654], ["Ga", 1.0, 0.3333, 0.1654], ["N", 0.0, 0.5, 0.179], ["N", 0.1667, 0.8333, 0.179], ["N", 0.0, 0.0, 0.179], ["N", 0.1667, 0.3333, 0.179], ["N", 0.3333, 0.6667, 0.179], ["N", 0.3333, 0.1667, 0.179], ["N", 0.5, 0.5, 0.179], ["N", 0.6667, 0.8333, 0.179], ["N", 0.5, 0.0, 0.179], ["N", 0.6667, 0.3333, 0.179], ["N", 0.8333, 0.6667, 0.179], ["N", 0.8333, 0.1667, 0.179], ["Ga", 0.0, 0.5, 0.2206], ["Ga", 0.1667, 0.8333, 0.2206], ["Ga", 0.0, 0.0, 0.2206], ["Ga", 0.1667, 0.3333, 0.2206], ["Ga", 0.3333, 0.6667, 0.2206], ["Ga", 0.3333, 0.1667, 0.2206], ["Ga", 0.5, 0.5, 0.2206], ["Ga", 0.6667, 0.8333, 0.2206], ["Ga", 0.5, 0.0, 0.2206], ["Ga", 0.6667, 0.3333, 0.2206], ["Ga", 0.8333, 0.6667, 0.2206], ["Ga", 0.8333, 0.1667, 0.2206], ["N", 0.1667, 0.6667, 0.2341], ["N", 0.3333, 1.0, 0.2341], ["N", 0.1667, 0.1667, 0.2341], ["N", 0.3333, 0.5, 0.2341], ["N", 0.5, 0.8333, 0.2341], ["N", 0.5, 0.3333, 0.2341], ["N", 0.6667, 0.6667, 0.2341], ["N", 0.8333, 1.0, 0.2341], ["N", 0.6667, 0.1667, 0.2341], ["N", 0.8333, 0.5, 0.2341], ["N", 0.0, 0.8333, 0.2341], ["N", 1.0, 0.3333, 0.2341], ["H", 0.3333, 1.0, 0.2558], ["H", 0.1667, 0.1667, 0.2558], ["H", 0.3333, 0.5, 0.2558], ["H", 0.5, 0.8333, 0.2558], ["H", 0.6667, 0.6667, 0.2558], ["H", 0.6667, 0.1667, 0.2558], ["H", 0.8333, 0.5, 0.2558], ["H", 0.0, 0.8333, 0.2558], ["H", 1.0, 0.3333, 0.2558], ["Nd", 0.1897, 0.7312, 0.7284], ["Sc", 0.3289, 0.8406, 0.6579], ["O", 0.5645, 0.2461, 0.8559], ["Sc", 0.5573, 0.1013, 0.8829], ["O", 0.6724, 0.034, 0.8577], ["Nd", 0.129, 0.9997, 0.6654], ["O", 0.6666, 0.9915, 0.9162], ["O", 0.816, 0.6553, 0.9574], ["O", 0.9153, 0.0847, 0.7821], ["Nd", 0.2033, 0.4665, 0.6625], ["O", 0.6709, 0.3196, 0.9604], ["O", 0.9087, 0.9881, 0.8999], ["Sc", 0.2247, 0.7665, 0.8776], ["O", 0.0955, 0.8883, 0.8262], ["O", 0.4726, 0.5746, 0.7755], ["O", 0.1641, 0.8393, 0.6345], ["O", 0.8982, 0.9266, 0.6863], ["O", 0.444, 0.5115, 0.8388], ["O", 0.5864, 0.6677, 0.8971], ["O", 0.992, 0.4861, 0.8155], ["O", 0.7676, 0.2569, 0.9015], ["Sc", 0.9403, 0.3002, 0.7056], ["O", 0.8014, 0.1686, 0.6329], ["O", 0.3513, 0.6654, 0.9609], ["Nd", 0.6813, 0.7836, 0.7833], ["O", 0.995, 0.9951, 0.9604], ["Sc", 0.8362, 0.1164, 0.8834], ["O", 0.0726, 0.9537, 0.77], ["O", 0.5195, 0.988, 0.9637], ["O", 0.7974, 0.2866, 0.7376], ["Nd", 0.5003, 0.7512, 0.8595], ["Sc", 0.4717, 0.2924, 0.9335], ["Nd", 0.4881, 0.3523, 0.6659], ["O", 0.9655, 0.6017, 0.7505], ["Nd", 0.9169, 0.8138, 0.8643], ["O", 0.3196, 0.1687, 0.9613], ["Sc", 0.2472, 0.9583, 0.784], ["O", 0.4852, 0.0041, 0.6362], ["O", 0.8418, 0.6903, 0.6361], ["Nd", 0.1815, 0.4051, 0.8376], ["O", 0.7423, 0.2409, 0.807], ["Nd", 0.9612, 0.6134, 0.6637], ["O", 0.0705, 0.5065, 0.6956], ["Nd", 0.5044, 0.4102, 0.7955], ["O", 0.0643, 0.6054, 0.9017], ["O", 0.3647, 0.271, 0.8967], ["Nd", 0.5613, 0.457, 0.8725], ["O", 0.1616, 0.824, 0.9595], ["Nd", 0.6949, 0.7137, 0.6665], ["O", 0.7536, 0.1189, 0.6882], ["Nd", 0.5901, 0.9986, 0.7227], ["O", 0.8331, 0.1458, 0.9605], ["Nd", 0.8281, 0.3712, 0.8491], ["O", 0.033, 0.2441, 0.6751], ["O", 0.7158, 0.9002, 0.7414], ["O", 0.1927, 0.4379, 0.7901], ["O", 0.4141, 0.8484, 0.6956], ["Nd", 0.8624, 0.5046, 0.93], ["Nd", 0.9713, 0.6614, 0.7972], ["Sc", 0.0126, 0.0184, 0.8071], ["Nd", 0.9384, 0.3053, 0.778], ["O", 0.3736, 0.457, 0.6914], ["O", 0.3117, 0.6336, 0.7441], ["Nd", 0.1665, 0.9863, 0.933], ["Sc", 0.8301, 0.9818, 0.9396], ["O", 0.3948, 0.9459, 0.8594], ["Sc", 0.3267, 0.6486, 0.7855], ["O", 0.5186, 0.5302, 0.6365], ["O", 0.2676, 0.6362, 0.8542], ["O", 0.9768, 0.2868, 0.8638], ["Sc", 0.8702, 0.0639, 0.6577], ["O", 0.1417, 0.9011, 0.8858], ["O", 0.02, 0.4821, 0.9595], ["O", 0.5127, 0.8151, 0.8069], ["O", 0.362, 0.7582, 0.9055], ["O", 0.74, 0.5398, 0.6913], ["O", 0.218, 0.765, 0.7839], ["O", 0.7004, 0.8738, 0.6368], ["Sc", 0.6681, 0.1546, 0.9405], ["O", 0.7257, 0.5672, 0.7832], ["Sc", 0.6453, 0.161, 0.6566], ["O", 0.3778, 0.9947, 0.7487], ["Nd", 0.7408, 0.4614, 0.7362], ["O", 0.3187, 0.1835, 0.6376], ["O", 0.2077, 0.1144, 0.7106], ["Nd", 0.1944, 0.5439, 0.9268], ["O", 0.8301, 0.8577, 0.8244], ["O", 0.6609, 0.8115, 0.9587], ["O", 0.3849, 0.1188, 0.8074], ["O", 0.6548, 0.3275, 0.6373], ["Nd", 0.5496, 0.0459, 0.8167], ["Nd", 0.9747, 0.0311, 0.7337], ["O", 0.0261, 0.4936, 0.6349], ["Sc", 0.496, 0.8367, 0.9385], ["O", 0.5245, 0.1856, 0.6943], ["Nd", 0.3042, 0.4259, 0.7371], ["O", 0.8064, 0.5755, 0.8583], ["O", 0.646, 0.468, 0.9168], ["O", 0.4841, 0.4728, 0.9594], ["O", 0.4838, 0.1216, 0.9194], ["O", 0.3266, 0.6815, 0.6371], ["O", 0.4657, 0.3307, 0.7485], ["Nd", 0.2837, 0.0952, 0.8542], ["O", 0.154, 0.1765, 0.8317], ["Sc", 0.387, 0.1505, 0.7256], ["Sc", 0.6351, 0.6238, 0.9372], ["O", 0.0523, 0.2714, 0.7356], ["O", 0.0066, 0.0444, 0.6321], ["O", 0.1421, 0.8059, 0.6866]]}, "definitions": "The barrier for holes is the channel's valence edge less the insulator's, and that for electrons is the insulator's conduction edge less the channel's. By our own rule, the glass's valence edge passes over one filled level for every 20 anions, which in oxides usually puts it 0.2 to 0.7 eV under the highest, and with nitrogen can put it further. Its conduction edge passes over up to as many empty levels that are spread over fewer than ten atoms.", "run_times": ["r²SCAN and HSE06 on the channel's crystal in our DFT code (4 atoms): 11 s on 16 vCPUs (Intel Xeon).", "melt, quench and vibrations of the glass with PET-MAD, 6 runs (100 atoms): 854 to 1,808 s each on 4 vCPUs (AMD EPYC, Intel Xeon).", "r²SCAN relaxation of the glass in our DFT code, 6 runs (100 atoms): 264 to 701 s each on 16 vCPUs (AMD EPYC, Intel Xeon).", "levels of the glass in our DFT code, once with HSE06 and twice with dielectric-dependent PBE0, 6 runs (100 atoms): 231 to 474 s each on 16 vCPUs (AMD EPYC, Intel Xeon).", "melt and quench of the insulator on the channel with PET-MAD, 10 runs (277 atoms): 620 to 1,529 s each on 16 vCPUs (AMD EPYC, Intel Xeon).", "r²SCAN relaxation of the stack in our DFT code, 10 runs (367 atoms): 399 to 919 s each on 16 vCPUs (AMD EPYC, Intel Xeon)."]}